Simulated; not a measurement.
{"fragment": "HCl", "formula": "HCl", "covered_by": "H*, 9 in the cell, or 7.8 a nm²", "face": "NiSi₂(111)", "about": "Part of a network of reactions for the thermal atomic layer deposition of NiSi2 on itself. The slab was cut from the crystal at rev-vdW-DF2's lattice (a = 5.437 Å), and is 10.9 Å thick, with its lowest 50% of atoms held and Si outermost. In rev-vdW-DF2 it had the lowest surface energy of 18 endings of 9 low-index faces that aren't polar, each in its smallest cell, at chemical potentials midway between those of the film's equilibria with its two neighbouring solids. In rev-vdW-DF2's tests of this slab with Cl, CO and an adatom, a finer k-mesh than the energies' moved an energy of adsorption by up to 0.02 eV (2.5%), a wider cell (where the site was the same) by 0.009 eV (1.1%), and more held layers by 0.01 eV (1.2%), where the percentages are of those energies' mean size.", "method": "Plane-wave PAW DFT in our DFT code. rev-vdW-DF2 made the structures and vibrations, from starts that learned potentials proposed, and r²SCAN+rVV10, optB88-vdW and RPBE are single points on those structures. optB88-vdW is close kin to rev-vdW-DF2, so their agreement shows little. RPBE has no dispersion, so it binds large fragments too weakly, to the slab and to each other. A star marks what is adsorbed. Energies are electronic, with no zero-point energy unless they say so. PET-MAD ran with D3 dispersion. The slab is Ni36Si72, with its lowest 54 atoms held, in a cell of 1.15 nm² by 30 Å, with a dipole correction. Its k-mesh is 2×2 shifted for structures and 3×3 shifted for energies, which are extrapolated from a Gaussian smearing of 0.2 eV. Each energy had a search for lower electronic states. rev-vdW-DF2's also tested for a magnet, and the other methods have spin only where it found one. In a bond or a structure the slab's atoms are marked (s) and the layer's (l), and z is from the slab's highest atom under the layer alone. Atoms count as bonded within 1.22 times the sum of their covalent radii plus 0.1 Å, and hollows of different stacking aren't told apart. Wavenumbers are with the slab held still, so by the reduced mass the stretch of a bond to one of its atoms is too low, by up to about half where that atom is much the lighter. The layer is held still too, so the stretch of a heavy atom's bond to one of its light atoms can be several times too low. The layer's copies are spectators, and whatever the equation names is added to them. Every structure has that same count, which stay whole on the slab but are arranged anew, and its energy is taken against the layer alone, as its own search arranged it, which needn't be the lowest way. What is added can squeeze the spectators into the rest of a small cell, which can cost more than on a wide face at this coverage. Only a metal atom that is added, bare or in a complex, may bond to spectators, and not if one of its ligands is their like. Any other bond to one counts as another species, and so as another step. Whether such a layer would form, or last at a process's temperature, isn't tested here.", "the_layer_alone_in_rev-vdW-DF2": {"copies_by_their_bonds": {"H to 1 Si": 9}}, "known_errors": ["Against 9 binding energies of H, O and small molecules on Ru, Rh and Ir, derived from measurements, the mean absolute error was 0.33 eV (29% of the mean size) in rev-vdW-DF2, 0.49 (43%) in r²SCAN+rVV10, 0.33 (29%) in optB88-vdW and 0.29 (25%) in RPBE. In rev-vdW-DF2, all of them were too strong. RPBE's error is mostly that of NH₃ and two alkanes, which it binds too weakly or not at all. In rev-vdW-DF2, 7 differences between them of over 0.2 eV (0.61 on average) were 25% off, and 100% had the right sign. So rev-vdW-DF2 missed our pass mark (0.2 eV and 25%, with differences under 50% off and 85% right in sign). Trends between faces are barely tested. No measured case had a halogen, a precursor or a large ligand, or was on Mo or a compound.", "That check is of clean faces. Among spectators only two values were checked, water's binding among O on Ru and CO's barrier to burning among O on Rh (with 0.44 of a layer, against the measured 0.5), and the mean absolute error was 0.18 eV (20% of the mean size) in rev-vdW-DF2, 0.33 (37%) in r²SCAN+rVV10, 0.18 (21%) in optB88-vdW and 0.27 (30%) in RPBE. These are too few for a pass.", "A lower arrangement may exist. A fragment that is no step's reactant has seldom had such a start.", "Of 161 random states and tops on covered faces, a search twice as long from another seed found one lower by over 0.1 eV for 29 (18%), by 1.12 eV at most, and only a higher one for 25. It found one for 1 of the 2 that had none.", "In 14 random cases with no spin in the narrower cells, VASP's r²SCAN+rVV10 gave the saddles' heights over their two ends within 0.008 eV of this program's on average (1.0% of their mean size), and 0.04 eV at worst."], "search": "The learned potential PET-MAD relaxed 65 starts, and then 32 changes to the lowest. Some were set aside, as it broke up (6 starts). Another learned potential relaxed the lowest again. DFT relaxed 4 of the proposed structures.", "reaction": "HCl(g) → HCl*", "its_energy_eV": {"covered": {"rev-vdW-DF2": -0.15, "r²SCAN+rVV10": -0.17, "optB88-vdW": -0.18, "RPBE": 0.07, "range": "0.25 eV, 175% of their mean size (0.03 eV without RPBE)", "signs": "differ, but only by RPBE's"}, "clean": {"rev-vdW-DF2": -0.2, "r²SCAN+rVV10": -0.2, "optB88-vdW": -0.23, "RPBE": 0.01}}, "rise_from_the_clean_face_eV": {"rev-vdW-DF2": 0.04, "r²SCAN+rVV10": 0.02, "optB88-vdW": 0.05, "RPBE": 0.06, "range": "0.04 eV, of values near zero (0.03 eV without RPBE)", "signs": "too near zero to tell"}, "in_rev-vdW-DF2": {"bonded": "it lies clear of the slab", "bonded_on_the_clean_face": "no bond to the slab", "bonds_to_the_slab_Å": "none, and the nearest contact is 3.06 Å", "own_bonds_Å": {"Cl1–H2": 1.3}, "bader_charge_e": -0.03, "bader_charges_e": {"Cl1": -0.3, "H2": 0.27}, "work_function_eV": {"the_layer_alone": 4.84, "with_it": 5.16}, "wavenumbers_cm-1": "33 34 46 217 219 2700", "to_the_nearest_spectators_Å": ["Cl1–H(l) 3.08", "Cl1–H(l) 3.09", "Cl1–H(l) 3.09"], "structure_Å": "Cl1 0.00 0.00 3.55; H2 0.00 -0.01 2.24; H(l) 0.00 2.31 1.50; H(l) 2.01 -1.16 1.50; H(l) -2.00 -1.16 1.50"}, "run_times": ["a search for a fragment's layers with the learned potential PET-MAD (135 atoms): 2,853 s on 16 vCPUs (AMD EPYC).", "anneals by molecular dynamics, and relaxations with a learned potential, and not DFT (117 atoms): 87 s on one shared H100.", "relaxations with a learned potential, and not DFT, 2 runs (117 to 119 atoms): 1 to 2 s each on one shared H100.", "rev-vdW-DF2 relaxation of a slab in our DFT code, 8 runs (117 to 119 atoms): 63 to 237 s each on 16 vCPUs (AMD EPYC, Intel Xeon).", "rev-vdW-DF2 single point on a slab in our DFT code, with a search for lower electronic states, 4 runs (117 to 119 atoms): 95 to 458 s each on 16 vCPUs (AMD EPYC, Intel Xeon).", "a search for a fragment's poses with the learned potential PET-MAD (110 atoms): 308 s on 16 vCPUs (AMD EPYC).", "a search for a fragment's poses among spectators with the learned potential PET-MAD (119 atoms): 303 s on 16 vCPUs (AMD EPYC).", "r²SCAN+rVV10 single point on a slab in our DFT code, with a search for lower electronic states, 2 runs (117 to 119 atoms): 309 to 315 s each on 16 vCPUs (Intel Xeon).", "optB88-vdW single point on a slab in our DFT code, with a search for lower electronic states, 2 runs (117 to 119 atoms): 45 to 88 s each on 16 vCPUs (AMD EPYC, Intel Xeon).", "RPBE single point on a slab in our DFT code, with a search for lower electronic states, 2 runs (117 to 119 atoms): 85 to 171 s each on 16 vCPUs (Intel Xeon).", "rev-vdW-DF2 force constants of an adsorbate by finite differences in our DFT code (119 atoms): 192 s on 16 vCPUs (AMD EPYC)."]}